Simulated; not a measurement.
{"formula": "AuZn", "space_group": "Pm-3m", "property": "Raman spectrum", "method": {"name": "harmonic modes at Γ, from force constants by perturbation theory in r²SCAN", "program": "The DFT code, with our own scripts for the modes and their symmetries", "known_error": "In our tests on 8 metals, half of 23 measured Raman lines were met within 2.1%, but three were 13 to 15% off."}, "notes": ["The k-points can move a metal's low modes far: in our tests a denser mesh raised one by half in one metal, and made a large imaginary one real in another.", "The values leave out spin–orbit coupling.", "The remaining notes are on the crystal's structure and ground state.", "A real form can lie above another if it is made at high pressure or temperature. DFT can also misrank two forms, as r²SCAN puts rutile above anatase, and hcp Co above bcc."], "values": {"lines_allowed_by_symmetry": 0, "strongest_line_cm-1": null, "strongest_line_percent_of_area": null, "strongest_line_efficiency_1e-9_per_cm_per_sr": 0, "total_efficiency_1e-9_per_cm_per_sr": 0, "lines": [], "optical_modes_by_where_symmetry_allows_them": {"infrared": "T1u"}}, "structure": {"cell": {"a": 3.148}, "sites": [["Au", "1a", 0, 0, 0], ["Zn", "1b", 0.5, 0.5, 0.5]], "relaxed_in": "r²SCAN", "starting_structure": "a measured one from the Crystallography Open Database"}, "ground_state": {"method": "r²SCAN", "program": "dft", "energy_above_hull_meV_per_atom": 10, "magnetic_order": "none"}, "notes_on_the_results": {"notes": ["There is no first-order Raman line. Weaker scattering by pairs of phonons isn't calculated.", "A separate calculation of its harmonic spectrum, by frozen waves, found no imaginary mode at its own wavevectors.", "The remaining notes are on the crystal's structure and ground state.", "The crystal lies 10 meV per atom above another structure of this formula, one built by analogy with a form of AuBe, in space group P2_13."]}, "run_times": {"this_property": ["r²SCAN DFPT Γ-point phonons with their ground state (2 atoms, 6,912 k-points): 28 s on 16 vCPUs (AMD EPYC)."]}}